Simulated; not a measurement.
{"material": "amorphous Sn₄₅Zn₂₃Ge₂₁Si₁₁ oxide", "family": "amorphous oxide semiconductors", "design": {"base": "Sn", "second": "Zn", "second_percent": 23, "third": "Si", "third_percent": 11, "fourth": "Ge", "fourth_percent": 21}, "nominal_atomic_percent": {"Ge": 7.58, "O": 63.9, "Si": 3.97, "Sn": 16.25, "Zn": 8.3}, "method": "One cell of this glass, which learned potentials quenched from the melt and DFT then relaxed. One cell's values scatter about the glass's. Springs kept the hot anions from pairing. So fast a quench leaves more disorder than a real glass has, and the composition may really crystallise or unmix. VASP then calculated the cells in r²SCAN+rVV10 at one k-point, without spin. A learned potential proposes how the ions follow a strain or a field, and directions in which it slides are pinned. That can leave one cell's modulus a fifth too high. The moduli are Voigt's averages, an upper bound. Neighbours are counted within 1.32 times the cation's usual distance to its three nearest anions, and their means are over the cations. The mean bond length averages each kind of bond's median. The formation energy is from the elements' crystals and molecules, with no correction. The electrons' responses are plain r²SCAN's. The spectrum is of independent electrons on a finer mesh, with the empty bands raised by HSE06's shift. Tauc's line is fitted where α is 30,000 to 200,000 per cm, and no gap is given where it ends well below the cells' lowest transitions. The index is at 633 nm, from ε∞ in a finite field, with that spectrum's dispersion.", "check_against_measurements": {"summary": "Against measurements on dense films and bulk glasses of oxides and oxynitrides, this method's mean error, and its root-mean-square error in a change, were: density 1% low and 5% (45 cases); Young's modulus 18% low and 21% (29 cases); index 1% high and 3% (34 cases); dielectric constant κ 3% low and 37% (76 cases); Tauc gap 13% low and 23% (31 cases, and 1 with no value). Over amorphous materials of all sorts, they were 1% high and 2% for 50 bond lengths, and 1% high and 13% for 53 coordination numbers. No formation energy or thermal conductivity was compared.", "properties": {"density": {"bar": "met", "least_change_taken_as_resolved": "12%"}, "Young's modulus": {"bar": "missed, with an error in a change of 21% (23% among films), against a bar of 11% and 64% for predicting no change", "least_change_taken_as_resolved": "26%"}, "refractive index": {"bar": "missed, with an error in a change of 4.1% among films, against a bar of 3.5% and 19% for predicting no change", "least_change_taken_as_resolved": "7%"}, "dielectric constant κ": {"bar": "missed, with an error in a change of 37% (45% among films), against a bar of 15% and 90% for predicting no change", "least_change_taken_as_resolved": "57%"}, "mean bond length": {"bar": "missed, with an error in a change of 2.7% among films, against a bar of 2% and 22% for predicting no change", "least_change_taken_as_resolved": "4%"}, "mean coordination number": {"bar": "missed, with an error in a change of 13% (15% among films), against a bar of 10% and 69% for predicting no change", "least_change_taken_as_resolved": "17%"}}}, "atoms_in_the_cell": {"Ge": 8, "O": 64, "Si": 4, "Sn": 16, "Zn": 8}, "density_g_per_cm3": 5.142, "youngs_modulus_gpa": 91.665, "mean_coordination": 4.861, "mean_bond_length_angstrom": 1.946, "formation_energy_ev_per_atom": -1.83, "static_dielectric_constant": 11.564, "refractive_index": 1.867, "bulk_modulus_gpa": 74.872, "shear_modulus_gpa": 35.366, "electronic_dielectric_constant": 3.365, "hse06_gap_between_levels_at_gamma_ev": 2.871, "failures": [], "structure_from_the_learned_potential": {"cubic_cell_side_angstrom": 11.054, "positions_angstrom": {"Ge": [[1.052, 10.553, 8.811], [5.866, 3.098, 8.936], [10.746, 1.807, 1.832], [9.892, 0.924, 7.353], [0.801, 6.214, 3.297], [10.411, 4.036, 4.957], [7.572, 2.881, 4.15], [0.885, 10.193, 0.943]], "O": [[1.174, 6.697, 10.507], [8.73, 5.16, 7.905], [7.66, 5.26, 0.609], [10.067, 6.134, 1.089], [0.854, 2.49, 2.865], [4.677, 0.801, 0.23], [7.305, 10.287, 2.045], [10.377, 10.953, 8.772], [9.972, 3.182, 0.943], [10.403, 4.956, 3.428], [4.826, 10.504, 8.726], [4.211, 8.0, 7.54], [3.677, 4.952, 6.335], [8.182, 7.672, 2.11], [6.021, 10.243, 6.018], [8.672, 9.942, 4.123], [5.2, 5.728, 4.397], [5.961, 4.478, 7.956], [3.485, 2.088, 5.747], [8.455, 0.055, 6.838], [9.126, 2.893, 5.004], [1.977, 5.848, 4.542], [4.089, 2.709, 9.054], [7.911, 5.801, 4.327], [7.064, 9.014, 8.105], [5.886, 6.692, 9.415], [3.129, 9.19, 4.557], [0.301, 0.771, 6.399], [7.822, 3.755, 2.622], [4.653, 9.449, 2.386], [6.27, 9.049, 0.054], [1.606, 9.248, 7.827], [9.752, 7.916, 9.197], [6.517, 8.074, 4.274], [3.774, 5.209, 0.079], [6.282, 3.334, 5.174], [1.478, 5.359, 1.875], [6.516, 6.757, 6.42], [8.175, 3.169, 9.568], [0.01, 7.67, 3.572], [1.449, 9.799, 10.365], [2.083, 0.919, 8.553], [3.827, 3.968, 3.04], [5.961, 3.563, 10.687], [7.626, 11.048, 9.689], [10.553, 4.49, 9.542], [0.965, 3.432, 5.434], [3.552, 8.148, 10.255], [5.458, 6.651, 1.696], [0.449, 0.798, 0.624], [2.067, 10.022, 2.198], [0.863, 6.701, 7.617], [1.713, 3.457, 0.034], [10.595, 5.392, 6.064], [9.652, 0.719, 2.661], [9.237, 8.086, 6.218], [9.866, 2.645, 7.706], [3.167, 5.849, 8.596], [1.709, 3.712, 7.909], [7.294, 1.182, 3.885], [2.834, 7.511, 2.469], [7.581, 1.465, 1.106], [10.523, 9.182, 1.116], [6.399, 1.905, 7.83]], "Si": [[3.185, 9.072, 2.967], [6.541, 6.492, 4.826], [9.333, 3.873, 8.682], [8.215, 0.119, 3.108]], "Sn": [[6.452, 0.059, 0.3], [9.829, 6.75, 7.513], [4.981, 6.088, 7.536], [7.908, 3.24, 0.493], [0.213, 4.78, 0.299], [6.321, 8.449, 2.116], [8.59, 5.726, 2.441], [4.379, 3.698, 4.92], [7.688, 9.154, 5.77], [1.629, 5.232, 6.445], [5.735, 5.592, 0.028], [2.841, 4.138, 9.607], [2.164, 7.643, 8.885], [6.592, 11.046, 7.864], [1.811, 2.025, 6.756], [5.309, 8.636, 9.343]], "Zn": [[8.693, 9.48, 9.242], [2.303, 3.416, 2.091], [4.346, 9.205, 5.928], [9.697, 8.714, 2.879], [10.454, 7.652, 10.966], [3.74, 0.808, 9.678], [3.924, 5.974, 2.993], [2.806, 6.913, 0.621]]}}, "structure_relaxed_by_dft": {"cubic_cell_side_angstrom": 11.016, "positions_angstrom": {"Ge": [[1.102, 10.535, 8.875], [5.957, 3.087, 8.95], [10.45, 1.886, 1.914], [9.898, 0.892, 7.333], [0.839, 6.372, 3.239], [10.673, 3.838, 4.614], [7.636, 2.921, 4.185], [0.827, 10.27, 1.048]], "O": [[1.165, 6.692, 10.423], [8.657, 5.119, 7.733], [7.592, 5.304, 0.633], [10.006, 6.211, 1.012], [0.428, 2.768, 3.068], [4.856, 0.84, 0.193], [7.194, 10.293, 2.111], [10.385, 10.918, 8.791], [9.885, 3.268, 0.9], [10.376, 5.157, 3.395], [4.838, 10.439, 8.648], [4.159, 7.926, 7.531], [3.709, 4.877, 6.283], [8.1, 7.691, 2.113], [5.986, 10.175, 5.963], [8.527, 9.847, 4.2], [5.165, 5.584, 4.299], [5.994, 4.464, 7.952], [3.636, 1.942, 5.828], [8.485, 11.008, 6.823], [9.244, 2.859, 4.901], [1.991, 5.865, 4.478], [4.148, 2.7, 9.036], [7.854, 5.771, 4.274], [7.05, 8.92, 7.996], [5.853, 6.663, 9.393], [3.056, 9.083, 4.621], [0.362, 0.774, 6.398], [7.83, 3.739, 2.61], [4.529, 9.403, 2.402], [6.252, 9.015, 0.069], [1.621, 9.223, 7.886], [9.797, 7.83, 9.027], [6.383, 7.994, 4.22], [3.72, 5.174, 0.092], [6.347, 3.37, 5.23], [1.446, 5.381, 1.837], [6.441, 6.741, 6.335], [8.02, 3.244, 9.495], [0.065, 7.845, 3.517], [1.533, 9.95, 10.479], [2.152, 0.913, 8.569], [3.687, 3.822, 3.089], [5.902, 3.551, 10.741], [7.664, 10.924, 9.574], [10.428, 4.528, 9.451], [1.254, 3.334, 5.341], [3.529, 8.121, 10.215], [5.305, 6.664, 1.697], [0.509, 0.974, 0.894], [1.958, 10.044, 2.34], [0.934, 6.667, 7.468], [1.632, 3.445, 0.059], [10.674, 5.126, 5.97], [9.576, 0.642, 2.784], [9.209, 7.948, 6.101], [9.786, 2.588, 7.714], [3.177, 5.76, 8.565], [1.721, 3.65, 7.906], [7.215, 1.241, 3.892], [2.685, 7.496, 2.48], [7.837, 1.426, 0.953], [10.4, 9.267, 1.058], [6.38, 1.874, 7.804]], "Si": [[3.076, 9.046, 3.025], [6.457, 6.405, 4.741], [9.232, 3.864, 8.576], [8.104, 0.086, 3.231]], "Sn": [[6.601, 0.044, 0.267], [9.883, 6.604, 7.343], [4.971, 6.026, 7.519], [7.83, 3.287, 0.507], [0.19, 4.862, 0.216], [6.215, 8.433, 2.123], [8.59, 5.761, 2.418], [4.418, 3.558, 4.913], [7.559, 8.916, 5.802], [1.678, 5.135, 6.377], [5.667, 5.595, 0.063], [2.843, 4.055, 9.607], [2.203, 7.559, 8.794], [6.604, 10.989, 7.773], [1.915, 1.968, 6.773], [5.294, 8.603, 9.322]], "Zn": [[8.763, 9.404, 9.025], [2.096, 3.459, 2.153], [4.295, 9.184, 5.96], [9.602, 8.746, 2.864], [10.401, 7.725, 10.855], [3.832, 0.801, 9.651], [3.735, 5.899, 3.088], [2.8, 6.914, 0.62]]}}, "run_times": ["melt and quench on the learned potential PET-MAD-S 1.6, 6 runs (97 to 100 atoms): 2,184 to 4,603 s each on 16 vCPUs (AMD EPYC, Intel Xeon).", "r²SCAN+rVV10 relaxation in VASP, 6 runs (97 to 100 atoms): 645 to 2,430 s each on 16 vCPUs (AMD EPYC, Intel Xeon).", "r²SCAN response to a field in VASP, 4 runs (97 to 100 atoms): 1,670 to 2,857 s each on 16 vCPUs (AMD EPYC, Intel Xeon).", "r²SCAN+rVV10 force constants in VASP, 4 runs (97 to 100 atoms): 1,416 to 2,252 s each on 16 vCPUs (AMD EPYC, Intel Xeon).", "r²SCAN+rVV10 elastic constants in VASP, 6 runs (97 to 100 atoms): 1,939 to 2,373 s each on 16 vCPUs (AMD EPYC, Intel Xeon).", "HSE06 levels in VASP, 4 runs (97 to 100 atoms): 208 to 453 s each on 16 vCPUs (AMD EPYC, Intel Xeon).", "r²SCAN optical spectrum in VASP, 4 runs (97 to 100 atoms): 1,069 to 1,928 s each on 16 vCPUs (AMD EPYC, Intel Xeon)."]}